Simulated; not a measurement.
{"formula": "ScGe3", "space_group": "Cmcm", "property": "phonon-limited electrical resistivity", "method": {"name": "Harmonic phonons and their coupling to the electrons by linear response in r²SCAN, without spin–orbit coupling, and then the Boltzmann equation, whose result our own script scales to the converged plasma energy", "program": "dft", "known_error": "In our tests it gave 0.35 to 1.6 times the measured resistivities of 37 compounds, and typically 0.85 times."}, "notes": ["The mesh of phonons stands for a supercell 11 Å wide. The electrons' smearing of 0.4 eV, with which the phonons were calculated, can hide a weak charge-density wave. For the sums over the Fermi surface, the phonons and their coupling were interpolated onto a much denser mesh.", "The resistivity that is given without an axis is the inverse of the conductivity's mean over directions, the mean free path is a mean too, and the plasma energy a root mean square.", "In our tests on 20 superconductors, λ in r²SCAN was typically 1.5 times the value inferred from experiment."], "caution": "Some of these results are doubtful; see the notes after them.", "structure": {"cell": {"a": 3.878, "b": 19.889, "c": 3.831}, "sites": [["Sc", "4c", 0, 0.0812, 0.25], ["Ge", "4c", 0, 0.4585, 0.25], ["Ge", "4c", 0, 0.6865, 0.25], ["Ge", "4c", 0, 0.812, 0.25]], "relaxed_in": "r²SCAN", "starting_structure": "a calculated one from the Alexandria database"}, "values": {"resistivity_300K_microohm_cm": 21, "resistivity_by_axis_300K_microohm_cm": {"a": 17, "b": 44, "c": 16}, "resistivity_rise_300K_percent_per_K": 0.36, "resistivity_77K_microohm_cm": 3.3, "resistivity_of_8nm_wire_along_best_of_three_axes_300K_microohm_cm": 29, "current_weighted_mean_free_path_300K_nm": 7.2, "drude_lifetime_300K_fs": 8.1, "electronic_thermal_conductivity_by_wiedemann_franz_300K_W_per_m_K": 35, "plasma_energy_eV": 5.4, "plasma_energy_by_axis_eV": {"a": 6.0, "b": 3.5, "c": 6.2}, "root_mean_square_fermi_speed_1e6_m_per_s": 0.81, "states_of_both_spins_at_fermi_level_per_eV_per_atom": 0.31, "electron_phonon_coupling_lambda": 0.47, "transport_electron_phonon_coupling": 0.54, "phonon_energy_below_which_half_of_the_transport_coupling_lies_meV": 16, "phonon_energy_below_which_half_of_the_resistivity_at_77K_lies_meV": 15}, "ground_state": {"method": "r²SCAN", "program": "dft", "energy_above_hull_meV_per_atom": 63, "magnetic_order": "none"}, "notes_on_the_results": {"notes": ["In μΩ cm, the resistivity is 1207 times the transport coupling, λ_tr, over the square of the plasma energy in eV, times 0.96 for how fully 300 K excites the phonons, and times 0.97 for the rest: the current favours the states that scatter least, and the bands change within kT of the Fermi level. The rise with temperature and the value at 77 K are by Ziman's formula, which at 77 K lay 10 to 80% above the full Boltzmann equation in our tests.", "The wire is a square one along c, the best of three directions at right angles, whose walls scatter every electron diffusely. Wires in other directions may differ: in our two tests on cubic metals, they gave up to 7% more in NiAl, and about twice as much in ReO₃.", "The mean free path isn't scaled to the converged plasma energy, and its convergence with the mesh for the Fermi surface wasn't checked. With an eighth of the points on the mesh for the Fermi surface, the resistivity comes out 2% lower, and changes by up to 3% along single directions, and the wire's differs by 1%. The full mesh's density of states is within 3% of the converged one. The phonons' own mesh wasn't refined. The phonons were calculated directly at none of the wavevectors that would double the primitive cell, so an instability there could be missed."]}, "run_times": {"this_property": ["r²SCAN single point, 2 runs (8 atoms): 5 s (60 k-points) and 15 s (640 k-points) on 4 vCPUs (Intel Xeon).", "r²SCAN relaxation (8 atoms, 240 k-points, 2 steps): 6 s on 16 vCPUs (Intel Xeon).", "r²SCAN DFPT electron–phonon coupling with its ground state, Boltzmann resistivity and Eliashberg equations (8 atoms, 243 k-points, 9-point q-mesh, 4,608-point fine k- and q-mesh): 19 min on 60 vCPUs (Intel Xeon).", "Together these used 20 vCPU-hours."]}}